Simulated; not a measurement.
{"formula": "KTlUBr6", "space_group": "P-31c", "property": "relaxed structure and formation energy", "method": {"name": "r²SCAN+U (U = 1 eV on uranium)", "program": "dft", "known_error": "On oxides and halides of Ce and uranium in our tests, it missed measured formation enthalpies by 0.04 eV per atom on average."}, "notes": ["A learned potential took the relaxation's first steps, and DFT finished it. No distortion of lower symmetry was looked for, except any that an order of spins or orbitals brings, so the crystal may be unstable against one.", "The values with spin–orbit coupling rest on a further run, with no atom moved and the spins started along c. All the others leave it out.", "The hull is built from a list of measured and predicted phases of these elements, in the same method. Most of those were relaxed by a learned potential and then loosely by DFT, which in a few left the potential's cell as it was.", "The energies of the metals with a U, and of O₂, F₂ and Cl₂, each have a shift that is fitted to measured formation enthalpies.", "The formation energy is relative to bcc K, hcp Tl, uranium's fitted energy and solid Br₂.", "Our list of phases has no other structure of this formula, so none was compared.", "The moments on uranium are the spins alone, without the orbital moment, which opposes the spin and is usually as large or larger. The real moments on uranium, and their order, may be quite different, or they may vanish.", "Uranium has no stable isotope, so this crystal is radioactive.", "The formation energy isn't corrected for spin–orbit coupling.", "In our tests on UO₂, CeO₂ and CeF₃, the gap in r²SCAN+U was about 1 to 3 eV too narrow (against the measured gaps in Chen and Kaltsoyannis, J. Phys. Chem. C 126, 11426, 2022; Lukens et al., Chemical Science, 2023; and Itoh et al., Journal of Luminescence, 2009).", "With spin–orbit coupling a gap in r²SCAN+U is usually too narrow, so it needn't be nearer the real one than the gap without.", "r²SCAN+U can choose the wrong magnetic order, or give one to a crystal that really has none."], "caution": "Some of these results are doubtful; see the notes after them.", "values": {"formation_energy_eV_per_atom": -1.583, "energy_above_hull_meV_per_atom": 26, "band_gap_eV": 1.69, "gap_is_direct": false, "least_direct_gap_eV": 1.73, "density_g_per_cm3": 4.37, "volume_Å3_per_atom": 40.58, "magnetic_order": "ferromagnetic", "kind_of_order_is_decided_in_this_method": false, "net_moment_μB_per_formula_unit": 2.0, "band_gap_with_spin_orbit_eV": 1.4, "dimensions_of_bonding": 3, "is_polar": false, "nearest_neighbours_Å": {"U–Br": 2.8, "Tl–Br": 3.31, "K–Br": 3.34}, "neighbours": {"K": "6 Br at 3.34 Å [KBr₆ octahedron, angles 82 to 98°]", "Tl": "6 Br at 3.31 Å [TlBr₆ octahedron, angles 73 to 98°]", "U": "6 Br at 2.80 Å [UBr₆ octahedron]", "Br": "1 U at 2.80 Å, 1 Tl at 3.31 Å and 1 K at 3.34 Å"}, "lowest_mixture_of_other_formulas": [{"formula": "K2UBr6", "space_group": "P2_1/c", "share_of_atoms": 0.5, "formation_energy_eV_per_atom": -1.836, "structure_is_from": "Alexandria"}, {"formula": "Tl2UBr6", "space_group": "P2_1/c", "share_of_atoms": 0.5, "formation_energy_eV_per_atom": -1.382, "structure_is_from": "Alexandria"}], "energy_above_that_mixture_meV_per_atom": 26}, "structure": {"cell": {"a": 8.024, "c": 13.101}, "sites": [["K", "2b", 0, 0, 0], ["Tl", "2c", "1/3", "2/3", 0.25], ["U", "2d", "2/3", "1/3", 0.25], ["Br", "12i", 0.049, 0.383, 0.6263]], "relaxed_in": "r²SCAN+U (U = 1 eV on uranium)", "before_relaxation": {"source": "a calculated one from the Alexandria database", "space_group": "P-31c", "cell": {"a": 8.073, "c": 13.458}, "sites": [["K", "2b", 0, 0, 0], ["Tl", "2c", "1/3", "2/3", 0.25], ["U", "2d", "2/3", "1/3", 0.25], ["Br", "12i", 0.051, 0.3844, 0.6298]]}}, "notes_on_the_results": {"notes": ["Through its 6 Br, Tl shares edges with 3 U. Through its 6 Br, U shares edges with 3 Tl. That count leaves out K.", "The magnetic order is undecided, since the lowest states are too close to rank with confidence. The spins lie 8.0 Å or more apart and hardly couple, so they would be paramagnetic at all but the lowest temperatures.", "Occupations of the f shells' natural orbitals, out of 1 for each spin, with U = 1 eV on uranium: U, majority 1.00 × 2, 0.15 × 2, 0.07, 0.04 × 2 and minority 0.09 × 2, 0.08, 0.04 × 2, 0.03, 0.00. These 5f orbitals are found without spin–orbit coupling, which would mix them, so the real states are combinations of them.", "The electrons with a U may settle in several states, and this is the lowest that a search found in this cell.", "The band gap is indirect, from Γ to a point near k = (0.33, 0.33, 0.01). Both edges of the gap belong to the majority spin. The least direct gap within one spin lies at Γ. Here k is in the reciprocal axes of the conventional cell."]}, "run_times": {"relaxation_and_ground_state": ["The learned potential PET-OMat, first guess at the structure, which DFT may not use (18 atoms): 7 s on 4 vCPUs (AMD EPYC).", "r²SCAN+U single point, 8 runs (18 atoms): from 18 s (18 k-points, light settings) to 56 s (18 k-points, spin-polarised) on 4 vCPUs (Intel Xeon), summing to 4.9 min.", "r²SCAN+U single point, 3 runs (36 atoms, 16 k-points, spin-polarised, light settings): 38 to 43 s each on 16 vCPUs (Intel Xeon), summing to 2.0 min.", "r²SCAN+U search for the lowest filling of the orbitals, 2 runs (18 atoms, 2×2×2 k-mesh, spin-polarised, light settings): 18 to 19 s each on 4 vCPUs (Intel Xeon).", "r²SCAN+U relaxation, 3 runs (18 atoms, spin-polarised): from 65 s (75 k-points, 2 steps) to 1.9 min (18 k-points, 9 steps) on 16 vCPUs (Intel Xeon), summing to 4.4 min.", "r²SCAN+U single point with band energies, 3 runs (18 atoms, spin-polarised): from 24 s (12 k-points, bands at 15 k-points) to 69 s (75 k-points, bands at 35 k-points) on 16 vCPUs (Intel Xeon), summing to 2.0 min.", "r²SCAN+U+SOC single point with band energies, 2 runs (18 atoms, 12 k-points): 3.3 min (bands at 15 k-points) and 16 min (with a search for the band edges over many further k-points) on 16 vCPUs (Intel Xeon).", "Together these used 7.8 vCPU-hours."]}}